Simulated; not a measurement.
{"formula": "Hf3ZrZn8", "space_group": "P3m1", "property": "Bader charges", "method": {"name": "r²SCAN, with Bader's analysis of the density", "program": "our DFT code", "known_error": "In our tests on over 100 crystals, our DFT code's and VASP's mean charges of an element differed by 0.01 e in the median, and by about 0.3 e at most, in perchlorates, where our DFT code's match a calculation with all the electrons."}, "notes": ["Sites are numbered by element in the order of the structure's list, and are given only where an element's atoms differ by 0.05 e or more.", "A Bader charge is not an oxidation state: in a salt it's usually smaller, and in an alloy it also counts how the atoms share the space.", "Our own script averages the atoms' charges, and gives any maximum of the density on a bond between two like atoms of a non-metal or metalloid to those atoms.", "Electrons between the atoms, as in an electride, count as an atom's unless the density has a maximum there.", "The values leave out spin–orbit coupling.", "The remaining notes are on the crystal's structure and ground state.", "r²SCAN can give a metal moments that are too large, or that the real one lacks, and can choose the wrong order."], "structure": {"cell": {"a": 5.192, "c": 8.344}, "sites": [["Hf", "1a", 0, 0, 0], ["Hf", "1a", 0, 0, 0.3679], ["Hf", "1b", "1/3", "2/3", 0.4997], ["Zr", "1b", "1/3", "2/3", 0.8689], ["Zn", "1c", "2/3", "1/3", 0.4337], ["Zn", "1c", "2/3", "1/3", 0.9341], ["Zn", "3d", 0.4954, 0.5046, 0.1851], ["Zn", "3d", 0.8382, 0.1618, 0.6829]], "relaxed_in": "r²SCAN", "starting_structure": "a calculated one from the Alexandria database"}, "values": {"mean_charges_e": {"Hf": 1.07, "Zr": 1.12, "Zn": -0.54}, "charges_of_unlike_sites_e": {"Zn1": -0.49, "Zn2": -0.52, "Zn3": -0.55, "Zn4": -0.56}, "mean_basin_volumes_Å3": {"Hf": 17.0, "Zr": 16.5, "Zn": 15.9}}, "ground_state": {"method": "r²SCAN", "program": "our DFT code", "energy_above_hull_meV_per_atom": 7, "magnetic_order": "ferromagnetic"}, "run_times": {"this_property": ["Our DFT code, r²SCAN single point with Bader charges (12 atoms, 576 k-points, spin-polarised): 68 s on 16 vCPUs (AMD EPYC)."]}}